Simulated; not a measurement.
{"formula": "CdCr2Se4", "space_group": "Fd-3m", "property": "sound speeds, the Debye temperature, and rough estimates of the thermal conductivity", "method": {"name": "Christoffel's equation for sound, starting from the crystal as relaxed in BLYP", "program": "dft", "run_in": "BLYP", "by_quantity": ["Debye temperature, longitudinal speed of sound, transverse speed of sound: BLYP, from the elastic constants"], "in_general": "The elastic constants, from strained cells in the ground state's own method, give the speeds and the Debye temperature. Cahill's model gives the conductivity of a glass, and Slack's formula a rough one for the crystal, with no scattering calculated and the anharmonicity guessed from Poisson's ratio. In our test on 51 measured crystals, with r²SCAN's elastic constants, Slack's was typically off by a factor of 2.6, either way. The ground state's own program gives the stresses. Our own scripts fit the elastic constants to them, and apply the published formulas."}, "values": {"longitudinal_sound_speed_of_a_polycrystal_in_km/s": 4.19, "shear_sound_speed_of_a_polycrystal_in_km/s": 2.22, "Debye_mean_of_the_sound_speeds_in_km/s": 2.46, "highest_sound_speed_in_any_direction_in_km/s": 4.4, "lowest_sound_speed_in_any_direction_in_km/s": 1.85, "acoustic_impedance_of_a_polycrystal_in_MRayl": 21.8, "Debye_temperature_from_the_elastic_constants_in_K": 253, "least_lattice_thermal_conductivity_at_300_K_by_Cahill's_model_in_W/(m_K)": 0.54, "lattice_thermal_conductivity_at_300_K_by_Slack's_formula_in_W/(m_K)": 1.9}, "structure": {"origin_choice": 2, "cell": {"a": 11.071}, "sites": [["Cd", "8a", 0.125, 0.125, 0.125], ["Cr", "16d", 0.5, 0.5, 0.5], ["Se", "32e", 0.2656, 0.2656, 0.2656]], "relaxed_in": "BLYP", "starting_structure": "a measured one from the Crystallography Open Database"}, "notes_on_the_results": {"notes": ["Sound, from the elastic constants by the DFT code's BLYP: in a polycrystal 4.19 km/s lengthwise and 2.22 in shear, from a bulk modulus of 57.3 GPa, a shear modulus of 25.6 GPa and a density of 5.21 g/cm³. Its acoustic impedance is 21.8 MRayl.", "The three waves' speeds in km/s are 3.95, 2.50 and 2.50 along a. Over all directions they range from 1.85 to 4.40.", "Debye temperature: 253 K, from a mean speed of 2.46 km/s, which is over the single crystal's directions and weights the slowest waves most.", "Cahill's model gives 0.54 W/(m K) at 300 K for the conductivity that its lattice would have as a glass, which is roughly the least that it could have.", "Slack's formula gives 1.9 W/(m K) at 300 K, for 14 atoms in the primitive cell and a Grüneisen parameter of 1.81, which is only guessed from Poisson's ratio, 0.31. No scattering of phonons was calculated."]}, "run_times": {"this_calculation": ["BLYP relaxation in a fixed cell for the elastic constants, 3 runs (14 atoms, 9×9×9 k-mesh, spin-polarised): from 14 s (1 step) to 3.6 min (4 steps) on 16 vCPUs, summing to 5.6 min."]}}